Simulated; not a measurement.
{"formula": "Mn3B7O13F", "space_group": "R3c", "property": "electric field gradients and quadrupole couplings", "method": {"name": "r²SCAN+U (U = 1.7 eV on Mn)", "program": "dft", "known_error": "In our tests on 74 crystals, none a known magnet or with a U, 83 quadrupole couplings lay typically 10% from the measured ones, but small ones can be far off, and in four salts with nearly degenerate d orbitals Fe's Mössbauer splittings were mostly 1.6 to 3 times too large."}, "notes": ["The gradients are for atoms at rest. Vzz is the tensor's principal value of largest size. A coupling is the size of eQVzz/h, for the isotope's tabulated quadrupole moment Q (Stone, IAEA, INDC(NDS)-0833, 2021). A site's number counts its element's sites in the structure's order.", "The gradients are those of the magnetic state, whose order, uneven filling of the orbitals or slight distortion can give a site a gradient or an asymmetry that the structure's symmetry forbids. Where it makes a site's atoms differ, the largest is given. An NQR line leaves out the hyperfine field of that order, which would split it.", "The remaining notes are on the crystal's structure and ground state.", "In our tests on oxides of divalent Mn or Ni, the gap in r²SCAN with a U was mostly too narrow, by up to 1.8 eV.", "r²SCAN+U can choose the wrong magnetic order, or give one to a crystal that really has none."], "caution": "Some of these results are doubtful; see the notes after them.", "structure": {"cell": {"a": 8.627, "c": 21.393}, "sites": [["Mn", "18b", 0.0559, 0.527, 0], ["B", "6a", 0, 0, 0.112], ["B", "18b", 0.0057, 0.4995, 0.2595], ["B", "18b", 0.0996, 0.2028, 0.4809], ["O", "6a", 0, 0, 0.4966], ["O", "18b", 0.0008, 0.1588, 0.6145], ["O", "18b", 0.0242, 0.2274, 0.9239], ["O", "18b", 0.0265, 0.4462, 0.6977], ["O", "18b", 0.0729, 0.3771, 0.1379], ["F", "6a", 0, 0, 0.3026]], "relaxed_in": "r²SCAN+U (U = 1.7 eV on Mn)", "starting_structure": "a guess, made by putting other elements into another crystal's structure, and relaxing or resizing it with learned potentials"}, "values": {"sites": {"Mn": {"Vzz_1e21_V_per_m2": 6.42, "asymmetry": 0.43, "isotope": "55Mn", "quadrupole_coupling_size_MHz": 51.2, "highest_NQR_line_MHz": 14.9}, "B1": {"Vzz_1e21_V_per_m2": 2.67, "asymmetry": 0.0, "Vzz_axis": "along c", "isotope": "11B", "quadrupole_coupling_size_MHz": 2.62, "highest_NQR_line_MHz": 1.31}, "B2": {"Vzz_1e21_V_per_m2": 0.35, "asymmetry": 0.4, "Vzz_axis": "towards a neighbouring O", "isotope": "11B", "quadrupole_coupling_size_MHz": 0.34, "highest_NQR_line_MHz": 0.175}, "B3": {"Vzz_1e21_V_per_m2": 0.65, "asymmetry": 0.09, "Vzz_axis": "towards a neighbouring O", "isotope": "11B", "quadrupole_coupling_size_MHz": 0.642, "highest_NQR_line_MHz": 0.321}, "O1": {"Vzz_1e21_V_per_m2": -11.0, "asymmetry": 0.0, "isotope": "17O", "quadrupole_coupling_size_MHz": 6.82, "highest_NQR_line_MHz": 2.05}, "O2": {"Vzz_1e21_V_per_m2": -7.51, "asymmetry": 0.98, "isotope": "17O", "quadrupole_coupling_size_MHz": 4.65, "highest_NQR_line_MHz": 1.23}, "O3": {"Vzz_1e21_V_per_m2": -8.72, "asymmetry": 0.69, "isotope": "17O", "quadrupole_coupling_size_MHz": 5.4, "highest_NQR_line_MHz": 1.5}, "O4": {"Vzz_1e21_V_per_m2": -9.02, "asymmetry": 0.88, "isotope": "17O", "quadrupole_coupling_size_MHz": 5.58, "highest_NQR_line_MHz": 1.51}, "O5": {"Vzz_1e21_V_per_m2": -9.26, "asymmetry": 0.71, "isotope": "17O", "quadrupole_coupling_size_MHz": 5.73, "highest_NQR_line_MHz": 1.59}, "F": {"Vzz_1e21_V_per_m2": -4.6, "asymmetry": 0.01}}}, "ground_state": {"method": "r²SCAN+U", "program": "dft", "energy_above_hull_meV_per_atom": 0, "magnetic_order": "antiferromagnetic", "kind_of_order_is_decided_in_this_method": false}, "notes_on_the_results": {"notes": ["By Löwdin's projections, B1's p orbital along the axis of Vzz holds 0.51 electrons, and the two across it 0.62 each on average; B2's p orbital along the axis of Vzz holds 0.58 electrons, and the two across it 0.59 each on average; B3's p orbital along the axis of Vzz holds 0.59 electrons, and the two across it 0.59 each on average. These counts move charge from anions to cations, so they compare only between sites with like neighbours, and to about 0.03 electron. In our tests an imbalance of under 0.2 electron followed the gradient poorly.", "Where the asymmetry is near 1, Vzz's sign and axis say little.", "The remaining notes are on the crystal's structure and ground state.", "The magnetic order is undecided, since the lowest states are too close to rank with confidence.", "The gap depends on the order: in r²SCAN+U and on the same k-points, another state, with a net moment of 5.0 μB per formula unit, has a gap that is 0.14 eV narrower."]}, "run_times": {"this_property": ["r²SCAN+U single point with electric field gradients (48 atoms, 108 k-points, spin-polarised): 3.2 min on 16 vCPUs (AMD EPYC).", "r²SCAN+U single point (48 atoms, 108 k-points, spin-polarised): 4.2 min on 16 vCPUs (AMD EPYC).", "Together these used 2.0 vCPU-hours."]}}